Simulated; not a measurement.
{"formula": "CdZnSn2As4", "space_group": "I-4", "property": "Seebeck coefficient against doping and temperature", "of": {"carriers": "holes"}, "method": {"name": "Boltzmann equation at a constant relaxation time, on r²SCAN's bands with spin–orbit coupling and without rVV10", "program": "The DFT code and BoltzTraP2 26.3.1", "known_error": "In our tests on six undoped semimetals at 300 K, it had the wrong sign in four, and missed the measured coefficients by 9 to 177 μV/K. In later tests with the DFT code on ScAs and WSi₂, whose bands overlap by over 1 eV, it had the right signs, and missed their small coefficients by up to 7 μV/K. In our tests on 18 doped crystals with gaps under 1 eV in r²SCAN, it missed 76 measured coefficients by 24 μV/K in the median, and nine in ten by under 100."}, "notes": ["BoltzTraP2 interpolated the bands from 201 k-points that symmetry leaves distinct, and misses further points near the edges by about 2 meV.", "The undoped values hang on the gap, and the coefficient above all on the assumption that electrons and holes have the same relaxation time.", "Each mass is that of one parabolic band with as many holes and the same conductivity or Seebeck coefficient. Those are of the holes alone, and count the undoped crystal's own among them.", "The values without an axis are for grains of all orientations side by side.", "While one sign of carrier conducts, the coefficient depends on how the relaxation time changes with energy, and not on its length. The second set of values has scattering in proportion to the density of states, which in doped crystals missed measurements by more, nearly always falling short, and sometimes had the wrong sign.", "Doping only moves the Fermi level in the static crystal's bands, which is crude at 10²¹ per cm³. Phonon drag and polarons are left out, and whether the crystal can be so doped or so heated isn't calculated.", "The remaining notes are on the crystal's structure and ground state.", "The ground state's two gaps alone don't show whether spin–orbit coupling has inverted the bands."], "caution": "Some of these results are doubtful; see the notes after them.", "structure": {"cell": {"a": 5.968, "c": 11.874}, "sites": [["Cd", "2a", 0, 0, 0], ["Zn", "2c", 0, 0.5, 0.25], ["Sn", "2b", 0, 0, 0.5], ["Sn", "2d", 0, 0.5, 0.75], ["As", "8g", 0.2376, 0.26, 0.3698]], "relaxed_in": "r²SCAN+rVV10", "starting_structure": "a calculated one from the Open Quantum Materials Database"}, "values": {"net_doping_per_cm3": [1e+18, 1e+19, 1e+20, 1e+21], "seebeck_coefficient_microvolt_per_K": {"300 K": [166, 248, 104, 41], "600 K": [-44, 243, 188, 77], "900 K": [-54, 112, 242, 108]}, "seebeck_coefficient_with_scattering_by_density_of_states_microvolt_per_K": {"300 K": [-206, -184, 48, 21], "600 K": [-54, -146, -85, 36], "900 K": [-30, -70, -158, 36]}, "seebeck_coefficient_by_axis_microvolt_per_K": {"a": {"300 K": [162, 248, 104, 43], "600 K": [-46, 241, 189, 79], "900 K": [-56, 110, 243, 109]}, "c": {"300 K": [174, 248, 104, 38], "600 K": [-40, 247, 187, 74], "900 K": [-50, 117, 238, 105]}}, "conductivity_over_relaxation_time_1e18_per_ohm_m_s": {"300 K": [0.1, 0.61, 5.7, 51], "600 K": [0.58, 0.72, 5.5, 50], "900 K": [1.4, 1.2, 5.4, 49]}, "conductivity_over_relaxation_time_by_axis_1e18_per_ohm_m_s": {"a": {"300 K": [0.1, 0.6, 5.6, 51], "600 K": [0.59, 0.72, 5.5, 51], "900 K": [1.4, 1.2, 5.4, 50]}, "c": {"300 K": [0.1, 0.63, 5.8, 50], "600 K": [0.57, 0.73, 5.6, 49], "900 K": [1.4, 1.2, 5.5, 47]}}, "undoped_seebeck_coefficient_microvolt_per_K": {"300 K": -113, "600 K": -82, "900 K": -69}, "undoped_seebeck_coefficient_with_scattering_by_density_of_states_microvolt_per_K": {"300 K": -87, "600 K": -36, "900 K": -26}, "undoped_seebeck_coefficient_by_axis_microvolt_per_K": {"a": {"300 K": -113, "600 K": -83, "900 K": -70}, "c": {"300 K": -111, "600 K": -79, "900 K": -65}}, "undoped_conductivity_over_relaxation_time_1e18_per_ohm_m_s": {"300 K": 0.17, "600 K": 0.69, "900 K": 1.5}, "undoped_conductivity_over_relaxation_time_by_axis_1e18_per_ohm_m_s": {"a": {"300 K": 0.17, "600 K": 0.7, "900 K": 1.5}, "c": {"300 K": 0.17, "600 K": 0.68, "900 K": 1.5}}, "undoped_carriers_of_each_sign_per_cm3": {"300 K": 1.3e+17, "600 K": 1e+18, "900 K": 3.2e+18}, "fermi_level_below_the_valence_band_top_eV": {"300 K": [-0.06, 0.0, 0.1, 0.35], "600 K": [-0.17, -0.07, 0.07, 0.34], "900 K": [-0.25, -0.16, 0.03, 0.33]}, "conductivity_mass_in_electron_masses": {"300 K": [0.46, 0.46, 0.5, 0.56], "600 K": [0.49, 0.5, 0.51, 0.56], "900 K": [0.52, 0.52, 0.53, 0.58]}, "seebeck_mass_in_electron_masses": {"300 K": [0.68, 0.69, 0.82, 1.4], "600 K": [0.84, 0.85, 0.95, 1.3], "900 K": [1.0, 1.0, 1.1, 1.3]}, "highest_power_factor_over_relaxation_time_1e10_W_per_m_K2_s": {"300 K": 8.7, "600 K": 30, "900 K": 57}, "doping_at_that_power_factor_per_cm3": {"300 K": 9e+20, "600 K": 9e+20, "900 K": 9e+20}, "seebeck_coefficient_at_that_power_factor_microvolt_per_K": {"300 K": 45, "600 K": 84, "900 K": 114}, "with_a_coefficient_of_at_least_100_microvolt_per_K": {"highest_power_factor_over_relaxation_time_1e10_W_per_m_K2_s": {"300 K": 6.3, "600 K": 29}, "doping_at_that_power_factor_per_cm3": {"300 K": 1e+20, "600 K": 6e+20}, "seebeck_coefficient_at_that_power_factor_microvolt_per_K": {"300 K": 101, "600 K": 101}}, "gap_of_these_bands_eV": 0.08}, "ground_state": {"method": "r²SCAN+rVV10", "program": "dft", "energy_above_hull_meV_per_atom": 6, "magnetic_order": "none"}, "notes_on_the_results": {"notes": ["The undoped crystal's own electrons and holes change the coefficient by 10 μV/K or more up to 10¹⁸ per cm³ at 300 K, up to 10¹⁹ at 600 K and up to 10²⁰ at 900 K, and the second set's often at heavier doping and lower temperature too. Those values, of which some even have their sign reversed, hang on the gap, and on giving electrons and holes the same relaxation time. r²SCAN usually makes a gap too narrow. HSE06 gives these bands a gap of 0.45 eV.", "The bands have a gap of 0.08 eV, against a gap of 0.17 eV without spin–orbit coupling. A narrow gap or an overlap can change much with the method, and these results with it.", "Within 0.3 eV of their top, the valence bands have maxima at Γ (one valley, shared by 2 bands).", "The highest power factor is sought among the dopings of 10¹⁷ to 10²¹ per cm³ that give the coefficient the carriers' own sign, and leave the Fermi level within 0.5 eV of the gap. At 300 and 600 K its coefficient is under 100 μV/K in size, so the carriers' own conduction of heat would leave a poor thermoelectric.", "The remaining notes are on the crystal's structure and ground state.", "In r²SCAN+rVV10, a gap as narrow as this crystal's is often half the real one, or less."]}, "run_times": {"this_property": ["r²SCAN single point, 2 runs (8 atoms): 10 s (200 k-points) and 11 s (4×4×4 k-mesh) on 4 vCPUs (AMD EPYC).", "r²SCAN single point with band energies, 3 runs (8 atoms, 128 k-points): from 14 s (bands at 3 k-points) to 27 s (bands at 97 k-points) on 4 vCPUs (AMD EPYC), summing to 56 s.", "r²SCAN+SOC single point with band energies, 4 runs (8 atoms, 5×5×5 k-mesh): from 12 s (bands at 3 k-points) to 39 s (bands at 83 k-points) on 16 vCPUs (AMD EPYC), summing to 1.7 min.", "BoltzTraP2, band interpolation and Boltzmann transport (8 atoms, 10 bands, 201 irreducible k-points): 9 s on 4 vCPUs (AMD EPYC).", "BoltzTraP2, band interpolation and search for valleys (8 atoms, 10 bands, 201 irreducible k-points): 9 s on 4 vCPUs (AMD EPYC).", "Together these used 34 vCPU-minutes."]}}